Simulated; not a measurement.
{"formula": "Ti2PtCu", "space_group": "I4/mmm", "property": "orbital make-up of the electronic states", "method": {"name": "r²SCAN, with Löwdin's projections of the states", "program": "our DFT code", "known_error": "In our tests on 61 crystals, our DFT code and VASP agreed within 0.05 eV on a centre and 1 point on a share nine times in ten, but another choice of orbitals often changes a share by 10 to 60% of itself, and typically moves a centre by 0.1 eV, or by 0.3 for an early metal's d and 0.7 for a metal's p."}, "notes": ["Our DFT code projects the states on free atoms' orbitals, made orthogonal by Löwdin's method, and our own script averages over energy, so counts and shares are approximate.", "A shell's centre is the mean energy of the middle 80% of its filled states, over all its element's atoms, and its marks are the means around their 10% and 90% points. Its count includes its share of the bonds, so a formally empty shell has one too.", "Energies are from the Fermi level, and states are counted down to −12 eV, or −17 for Ti 3d. A shell may have gaps between its marks, so its centre is a mean and needn't be a level. Weight in a distant band can pull a mark far out, and the centre too.", "Densities of states are of both spins, and are converged to about 5%, except beside narrow peaks and in dips. Those at the Fermi level are averaged over about 0.1 eV, so beside a steep edge they take in its tail.", "The rest of the states lies in shells that aren't named, such as most elements' outer s, or in no orbital, as between the atoms. Most metals' empty p shells aren't projected on, so their neighbours' counts and shares take in part of that weight.", "These states are calculated without spin–orbit coupling, which would split Pt 5d.", "The remaining notes are on the crystal's structure and ground state.", "r²SCAN can give a metal moments that are too large, or that the real one lacks, and can choose the wrong order."], "structure": {"cell": {"a": 3.922, "c": 7.694}, "sites": [["Ti", "4d", 0, 0.5, 0.25], ["Pt", "2a", 0, 0, 0], ["Cu", "2b", 0, 0, 0.5]], "relaxed_in": "r²SCAN", "starting_structure": "a calculated one from the Alexandria database"}, "values": {"filled_shells": {"Ti 3d": {"electrons_per_atom": 2.9, "centre_eV": -1.91, "lower_mark_eV": -4.9, "upper_mark_eV": -0.3}, "Pt 5d": {"electrons_per_atom": 8.9, "centre_eV": -4.19, "lower_mark_eV": -5.2, "upper_mark_eV": -2.3}, "Cu 3d": {"electrons_per_atom": 9.6, "centre_eV": -3.39, "lower_mark_eV": -4.7, "upper_mark_eV": -2.5}}, "states_at_the_fermi_level_per_eV_per_atom": 0.88, "mean_states_per_eV_per_atom_in_ranges_from_the_fermi_level": {"−1.5 to 0 eV": 0.81, "−0.3 to 0 eV": 0.87, "0 to 0.3 eV": 0.8, "0 to 1.5 eV": 0.97}, "shares_at_the_fermi_level_percent": {"Ti 3d": 62, "Pt 5d": 12, "Cu 3d": 6, "the rest": 20}, "states_at_the_fermi_level_per_eV_per_atom_of_its_element": {"Ti 3d": 1.1, "Pt 5d": 0.42, "Cu 3d": 0.21}}, "ground_state": {"method": "r²SCAN", "program": "our DFT code", "energy_above_hull_meV_per_atom": 74, "magnetic_order": "antiferromagnetic"}, "notes_on_the_results": {"notes": ["Within 1.5 eV of the Fermi level the density of states, per eV and atom and averaged over about 0.1 eV, is highest (1.31) at +1.00 eV. Within 1.5 eV of the Fermi level it is lowest (0.59) at the lower end of that range."]}, "run_times": {"this_property": ["Our DFT code, r²SCAN single point with density of states (8 atoms, 405 k-points, 2,601-point k-mesh for the density of states, spin-polarised): 24 s on 16 vCPUs (Intel Xeon)."]}}